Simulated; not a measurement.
{"formula": "Zr6VGa2", "space_group": "P-62m", "property": "magnetocrystalline anisotropy and orbital moments", "method": {"name": "r²SCAN with spin–orbit coupling, in the projected form, by second variation, summed by tetrahedra", "program": "dft", "known_error": "On 20 ferromagnetic metals in our tests, given their measured structures and orders, it had the measured easy direction for 16 and the anisotropy constant within a factor of two for 10, but another order can reverse its sign. r²SCAN has no unique form for spins that can tilt. On 60 random magnets with small cells, in the DFT code but with smearing, older PAW data and coarser k-meshes, the spin–orbit part in its multicollinear form, which we trust less, differed from the projected form's by a median of 21%, and had the other sign for 6. In the projected form, second variation came within 10% of self-consistent runs for 56 of the 58 of those that had both."}, "notes": ["The anisotropy is for 0 K, and includes the dipolar energy. We haven't tested the orbital moments against measurements.", "An element's sites are numbered as they come in the structure.", "The remaining notes are on the crystal's structure and ground state.", "r²SCAN can give a metal moments that are too large, or that the real one lacks, and can choose the wrong order."], "caution": "Some of these results are doubtful; see the notes after them.", "values": {"anisotropy_constant_MJ_per_m3": -0.013, "anisotropy_energy_meV_per_magnetic_atom": -0.016, "easy_plane_at_right_angles_to": "c", "direction_is_clear_of_the_k_point_error": false, "spin_magnetisation_T": 0.05, "orbital_moments_μB": {"spins along c": {"Zr1": -0.014, "Zr2": -0.008, "V": -0.022}, "spins along a": {"Zr1": -0.012, "Zr2": -0.007, "V": -0.026}}}, "structure": {"cell": {"a": 7.346, "c": 3.998}, "sites": [["Zr", "3f", 0.4147, 0, 0], ["Zr", "3g", 0.7534, 0, 0.5], ["V", "1a", 0, 0, 0], ["Ga", "2d", "1/3", "2/3", 0.5]], "relaxed_in": "r²SCAN", "starting_structure": "a calculated one from the Alexandria database"}, "ground_state": {"method": "r²SCAN", "program": "dft", "energy_above_hull_meV_per_atom": 63, "magnetic_order": "ferrimagnetic", "kind_of_order_is_decided_in_this_method": false}, "notes_on_the_results": {"notes": ["Spin–orbit coupling is added to the collinear state by second variation. In r²SCAN the spin moments within atomic spheres are Zr1 0.26, Zr2 0.12, V −1.18 μB.", "The spins come out lying in the plane at right angles to c. Along c they cost 0.0157 meV per magnetic atom more, so K = −0.0134 MJ/m³, to within about 0.0120 from the k-points and how they are summed. K is too near its error, so which direction is easier isn't settled.", "In meV per magnetic atom, the energy along a less that along c is made of −0.0208 from spin–orbit coupling in second variation with smearing, −0.0009 from removing the smearing and +0.0060 from the dipolar fields between the atoms (without a sample's shape). Half the change in each element's spin–orbit energy is Zr −0.0183, V −0.0111, Ga +0.0103. That splits what two elements cause together equally between them, and would add up to the first part if second order were exact.", "Orbital moments are means over a site's atoms, projected on orthogonalised (Löwdin) atomic orbitals, in second variation, and positive where parallel to the atom's spin.", "The anisotropy field 2|K|/M would be 0.67 T, but no field, magnetic hardness or energy product is given as a value, since K's sign isn't settled.", "The dipolar part is summed over the spin density of the run without spin–orbit coupling. It leaves out each atom's field on itself, taking an atom to be all the points that lie nearest to it. With touching spheres as the atoms, it would be +0.0054 meV per magnetic atom, in place of +0.0060.", "In its projected form, r²SCAN sees the spin density only along the direction that is being tested, so a tilt of the spins away from that direction has no exchange field.", "The finest k-mesh has 2,000 points. The directions' energies are summed on it by tetrahedra, which have no smearing but converge more slowly with the k-mesh. The density, the spin and orbital moments and the elements' shares have a Gaussian smearing of 0.1 eV. The PAW data and the cutoff, of 429 eV, are the defaults of the DFT code.", "The remaining notes are on the crystal's structure and ground state.", "The magnetic order is undecided, since the lowest states are too close to rank with confidence."]}, "run_times": {"this_property": ["r²SCAN single point (9 atoms, 250 k-points, spin-polarised): 28 s on 4 vCPUs (Intel Xeon).", "NumPy and SciPy, dipolar sum over the spin density: 4 s on 4 vCPUs (Intel Xeon).", "r²SCAN single point with force-theorem magnetic anisotropy, continued from the converged state (9 atoms, 250 k-points, 2,000-point k-mesh for the non-self-consistent bands, spin-polarised): 2.2 min on 4 vCPUs (Intel Xeon).", "Together these used 11 vCPU-minutes."]}}